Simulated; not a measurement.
{"formula": "CdI2", "space_group": "P3m1", "property": "refractive index and optical absorption", "method": {"name": "r²SCAN with spin–orbit coupling, by independent particles, with the shift that would give HSE06's gap without the coupling, and without excitons, local fields or phonons", "program": "dft", "known_error": "In our tests it missed 15 measured gaps of compounds of Tl, Pb or Bi by 0.4 eV on average, mostly too low, and eight refractive indices were 4% too high."}, "notes": ["Each transition is smeared by 0.1 eV, which limits how well an onset is placed.", "Local fields would lower the index and the absorption most for light polarised perpendicular to its layers. In our tests on four layered semiconductors, that index less the one within the layers was 0.2 to 0.6 too high, so a large birefringence may be half the real one, and a small one many times too small or of the wrong sign.", "The onsets share the error of HSE06's gap. In our tests on 31 oxides and halides of Zn, Cd, Ga, In, Ge, Sn or Sb, HSE06's gap was nearly always narrower than the measured one, by 0.55 eV on average.", "The remaining notes are on the crystal's structure and ground state.", "The gap of a halide in r²SCAN+rVV10 is typically 25 to 35% too narrow, by our tests.", "With spin–orbit coupling a gap in r²SCAN+rVV10 is usually too narrow, so it needn't be nearer the real one than the gap without."], "values": {"refractive_index_at_long_wavelengths": 2.24, "electronic_permittivity": 5.0, "refractive_index_at_589_nm": 2.35, "refractive_index_at_589_nm_by_polarisation": {"across c": 2.36, "along c": 2.33}, "birefringence_at_long_wavelengths": 0.033, "birefringence_at_589_nm": 0.035, "abbe_number": 14, "onset_of_direct_absorption_at_1_per_μm_eV": 3.4, "onset_above_band_gap_eV": 0.49, "onset_of_direct_absorption_at_10_per_μm_eV": 3.87, "direct_absorption_at_589_nm_per_μm": 0, "efficiency_of_an_ideal_solar_cell_0.5_μm_thick_by_direct_absorption_percent": 1.7}, "measured": ["Measured on CdI2 (phase not stated): electronic permittivity 4.3 (along c, infrared reflectivity).", "Measured on CdI2 (phase not stated): electronic permittivity 4.6 (in the basal plane, infrared reflectivity).", "Measured on CdI2 (phase not stated): refractive index 2.7 (at 600 nm).", "Measured on CdI2 (phase not stated): size of the birefringence 0.2 (single crystal, at 650 nm, approximate, uniaxial negative).", "Measured on CdI2 (phase not stated): size of the birefringence 0.3 (single crystal, at 400 nm, approximate, uniaxial negative, near absorption threshold)."], "structure": {"cell": {"a": 4.247, "c": 20.684}, "sites": [["Cd", "1a", 0, 0, 0], ["Cd", "1a", 0, 0, 0.3334], ["Cd", "1b", "1/3", "2/3", 0.6666], ["I", "1a", 0, 0, 0.5835], ["I", "1b", "1/3", "2/3", 0.2503], ["I", "1b", "1/3", "2/3", 0.9169], ["I", "1c", "2/3", "1/3", 0.0832], ["I", "1c", "2/3", "1/3", 0.4165], ["I", "1c", "2/3", "1/3", 0.7498]], "relaxed_in": "r²SCAN+rVV10", "starting_structure": "a calculated one from the Materials Project"}, "ground_state": {"method": "r²SCAN+rVV10", "program": "dft", "energy_above_hull_meV_per_atom": 0, "magnetic_order": "none"}, "notes_on_the_results": {"notes": ["Every transition is moved up by 0.52 eV, which without the coupling would make the least direct gap 3.41 eV, as in HSE06. The coupling narrows r²SCAN's least direct gap by 0.21 eV, to 2.68 eV, which the shift makes 3.20 eV. It narrows r²SCAN's band gap by 0.30 eV, and the same change turns the 3.21 eV in HSE06 into 2.90 eV.", "Some polarisation reaches 1 per μm at 3.34 eV, and at 3.44 eV all of them do, a spread of 0.10 eV. By axis, it is first reached at 3.44 eV across c and 3.34 eV along c.", "Up to 10 eV, the mean ε₂, smoothed, has peaks of 5.9 at 4.9 eV and 8.9 at 6.8 eV.", "Sunlight (AM1.5G) offers 2.4 mA/cm² above the band gap of 2.90 eV, of which a film 500 nm thick on a mirror, with no reflection at its front, absorbs 0.7 by direct transitions. With only the radiative loss of a perfect absorber with that gap, a film's efficiency would be 1.7%. With so indirect a gap a real film also absorbs with a phonon's help, as silicon does, and could be far more efficient.", "Without the coupling, by the same functional and shift, absorption would reach 1 per μm at 3.64 eV, which is 0.43 eV above its band gap of 3.21 eV; the index at 589 nm would be 2.33; the Abbe number would be 15.5; a film's efficiency would be 0.8%."]}, "run_times": {"this_property": ["r²SCAN single point, 2 runs (9 atoms): 12 s (36 k-points) and 24 s (162 k-points) on 4 vCPUs (AMD EPYC).", "r²SCAN single point with band energies, 3 runs (9 atoms, 36 k-points): from 15 s (bands at 22 k-points) to 26 s (bands at 30 k-points) on 4 vCPUs (AMD EPYC), summing to 63 s.", "HSE06 single point with band energies (9 atoms, 36 k-points, bands at 5 k-points): 56 s on 16 vCPUs (AMD EPYC).", "r²SCAN+SOC single point with band energies (9 atoms, 36 k-points, with a search for the band edges over many further k-points): 28 s on 16 vCPUs (AMD EPYC).", "r²SCAN+SOC single point with independent-particle optics (9 atoms, 36 k-points, 2,304-point k-mesh for the optics, 112 empty bands): 47 min on 16 vCPUs (AMD EPYC).", "r²SCAN single point with independent-particle optics (9 atoms, 36 k-points, 2,304-point k-mesh for the optics, 56 empty bands): 2.9 min on 16 vCPUs (AMD EPYC).", "r²SCAN single point with independent-particle optics (9 atoms, 98 k-points, 56 empty bands): 14 min on 4 vCPUs (AMD EPYC).", "Together these used 15 vCPU-hours."]}}